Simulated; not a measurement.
{"material": "Cmcm CaAg(111) on Pnma Ni₂Si(001)", "family": "joints between two conductors", "design": {"substrate": "Ni2Si", "film": "CaAg", "fit": 1}, "method": "One abrupt interface between two stoichiometric slabs in vacuum, at 0 K, with the film strained to the substrate. Indices are on the axes of each space group's standard setting. Each crystal was relaxed beforehand in r²SCAN+rVV10 in VASP. The learned potential PET-MAD ranked its faces and endings, and with D3 chose the arrangement, and but for magnetic metals and some other magnets set the film's thinning and inner displacements and each slab's far face, which DFT holds as they are. r²SCAN+rVV10 in our DFT code (PAW, 480 eV, dipole correction) relaxed up to 6 Å on each side of the interface, and the same atoms of each slab alone, for up to three pairs of endings. The values are those of the pair with the highest work of separation less the cost of its two cuts, which is the potential's less what the bare slabs gain in DFT.", "check_against_measurements": {"summary": "The works were compared with published values for 30 pairs. The 6 pairs of solid elements, whose values rest on estimated surface energies, were 0.27 J/m² off (root mean square), but the 24 of a metal on a carbide, nitride or boride, mostly measured as liquid drops and then raised by 28% (the median by which the solid metals' calculated surface energies exceed their liquids' measured surface tensions), were 1.3 J/m² too high on average, and their differences hardly beat predicting none (1.15 against 1.26 J/m²). The work functions of 41 faces, nearly all of elements, were 0.31 eV off, and 0.11 eV too low on average. Works between other compounds, and the distance, are unchecked. About a fifth of the library was added after this comparison: most of its magnets, ordered alloys and semimetals, every crystal of over 24 atoms, and those with Pr, Nd or a noble gas.", "properties": {"work of separation": {"bar": "missed, with an error in a change of 1.18 J/m², against a bar of 0.45 and 1.44 for predicting no change", "least_change_taken_as_resolved": "1.45 J/m²"}, "contact potential": {"bar": "missed, with an error in a change of 0.41 eV, against a bar of 0.30 and 0.82 for predicting no change", "least_change_taken_as_resolved": "0.45 eV"}}}, "warnings": ["Nothing tests how far the two crystals would react in time, or whether this interface could be grown. Other faces, endings or oxygen contents can give very different values."], "caution": "Some of these results are doubtful; see the notes after them.", "substrate": {"formula": "Ni2Si", "space_group": "Pnma", "lattice_lengths_A": [4.913, 3.698, 6.996], "face": "(001)", "cells_in_the_ending": 1, "outer_planes_before_relaxing": "Ni, Si at 0.6 Å, Ni at 1.0 Å, Ni at 1.9 Å", "on_the_relaxed_bare_face": "each element's outermost atom lies at a depth of 0.0 Å for Ni and 0.5 Å for Si", "bare_work_function_eV": 4.73}, "film": {"formula": "CaAg", "space_group": "Cmcm", "lattice_lengths_A": [3.979, 11.276, 4.695], "face": "(111)", "cells_in_the_ending": 1, "outer_planes_before_relaxing": "CaAg, CaAg at 0.9 Å, CaAg at 3.0 Å", "on_the_relaxed_bare_face": "each element's outermost atom lies at a depth of 0.0 Å for Ag and 0.1 Å for Ca", "note": "The lattice lengths are the unstrained crystal's, and the bare levels the strained film's.", "bare_work_function_eV": 3.17}, "fit": "2 cells of CaAg(111) on 4 of Ni₂Si(001), with [10-1] along [1-10], in 72.7 Å² and 128 atoms; the film is strained by +1.6% and −0.4% in the plane and −0.4% along its normal", "values": {"work_of_separation_J_per_m2": 2.59, "shortest_distance_across_A": 2.59, "contact_potential_eV": -1.56}, "standard_errors": {}, "definitions": {"work_of_separation_J_per_m2": "The energy to part the interface into two relaxed slabs, with the film still strained.", "shortest_distance_across_A": "The shortest distance between an atom of the substrate and one of the film.", "contact_potential_eV": "The film's work function less the substrate's, on the bare faces that join."}, "search": ["the learned potential PET-MAD, with D3's dispersion, relaxed 48 placings of 3 pairs of endings, and has a work of separation of 2.76 J/m² for this one", "Ni₂Si ends, before relaxing and in one cell of its face, in Ni, Si at 0.6 Å, Ni at 1.0 Å, Ni at 1.9 Å", "CaAg ends, before relaxing and in one cell of its face, in CaAg, CaAg at 0.9 Å, CaAg at 3.0 Å"], "other_endings": ["in the same DFT with Ni₂Si ending in Ni, Si at 0.4 Å, Ni at 1.0 Å, Ni at 1.6 Å, which ranks 0.32 J/m² behind: contact potential −1.40 eV and work of separation 2.26 J/m², with a bare work function of 4.57 eV for Ni₂Si and Ag–Si nearest across (its joined cell's furthest atom, of Ag, moved 0.96 Å)", "in the same DFT with Ni₂Si ending in Si, Ni at 0.4 Å, Ni at 1.2 Å, Si at 1.6 Å, which ranks 0.44 J/m² behind: contact potential −1.83 eV and work of separation 2.19 J/m², with a bare work function of 5.00 eV for Ni₂Si and Ag–Si nearest across (its joined cell's furthest atom, of Ag, moved 0.69 Å)"], "bonding": "shortest distance across 2.59 Å (Ag–Si, the film's atom first); contacts within 1.17 times their covalent radii and 0.7 Å of both atoms' shortest: Ag–Si 5.5 per nm² at 2.59–2.85 Å, Ag–Ni 16.5 per nm² at 2.63–3.02 Å, Ca–Ni 20.6 per nm² at 2.77–3.41 Å, Ca–Si 8.3 per nm² at 2.94–3.19 Å", "structure": {"cell_A": [[3.698, 4.913, 0.0], [-11.094, 4.913, 0.0], [0.0, 0.0, 38.4]], "symbols": "Ni Si Ni Ni Si Ni Ni Si Ni Ni Si Ni Ni Si Ni Ni Si Ni Ni Si Ni Ni Si Ni Ni Si Ni Ni Si Ni Ni Si Ni Ni Si Ni Ni Si Ni Ni Si Ni Ni Si Ni Ni Si Ni Ni Si Ni Ni Si Ni Ni Si Ni Ni Si Ni Ni Si Ni Ni Si Ni Ni Si Ni Ni Si Ni Ni Si Ni Ni Si Ni Ni Si Ni Ni Si Ni Ni Si Ni Ni Si Ni Ni Si Ni Ni Si Ni Ag Ca Ca Ag Ag Ca Ca Ag Ag Ca Ca Ag Ag Ca Ca Ag Ag Ca Ca Ag Ag Ca Ca Ag Ag Ca Ca Ag Ag Ca Ca Ag", "substrate_atoms": 96, "positions_from_the_learned_potential_A": [[-10.17, 4.71, 7.24], [-4.62, 5.88, 7.72], [-4.62, 8.19, 8.1], [-6.47, 6.6, 8.9], [-6.47, 8.83, 9.32], [-4.63, 5.17, 10.01], [-4.62, 7.62, 10.56], [-6.47, 6.39, 11.2], [-6.47, 9.02, 11.6], [-4.62, 5.75, 12.43], [-4.62, 8.4, 12.81], [-6.47, 7.16, 13.46], [-10.17, 4.7, 14.06], [-4.62, 5.94, 14.71], [-4.63, 8.22, 15.09], [-6.47, 6.57, 15.93], [-6.47, 8.86, 16.3], [-4.63, 5.16, 16.96], [-4.61, 7.62, 17.53], [-6.48, 6.39, 18.21], [-6.46, 9.08, 18.59], [-4.66, 5.69, 19.44], [-4.63, 8.37, 19.78], [-6.43, 7.18, 20.37], [-6.47, 4.71, 7.24], [-0.93, 5.88, 7.72], [-4.62, 3.28, 8.1], [-2.78, 6.6, 8.9], [-6.47, 3.92, 9.32], [-0.93, 5.17, 10.01], [-4.62, 2.71, 10.56], [-2.77, 6.39, 11.2], [-6.47, 4.1, 11.6], [-0.92, 5.75, 12.43], [-4.62, 3.48, 12.81], [-2.77, 7.16, 13.46], [-6.47, 4.7, 14.06], [-0.92, 5.94, 14.71], [-4.62, 3.31, 15.08], [-2.78, 6.57, 15.9], [-6.48, 3.95, 16.3], [-0.92, 5.16, 16.95], [-4.64, 2.71, 17.5], [-2.77, 6.32, 18.15], [-6.49, 4.15, 18.61], [-0.92, 5.72, 19.44], [-4.67, 3.33, 19.76], [-2.84, 7.11, 20.27], [0.92, 4.71, 7.24], [-8.32, 5.88, 7.72], [-8.32, 8.19, 8.1], [0.92, 1.69, 8.9], [0.92, 3.92, 9.32], [-8.32, 5.17, 10.01], [-8.32, 7.62, 10.56], [0.92, 1.48, 11.2], [0.92, 4.1, 11.6], [-8.32, 5.75, 12.43], [-8.32, 8.4, 12.81], [0.92, 2.25, 13.46], [0.92, 4.7, 14.06], [-8.32, 5.94, 14.71], [-8.32, 8.22, 15.08], [0.92, 1.65, 15.93], [0.93, 3.94, 16.3], [-8.32, 5.17, 16.99], [-8.32, 7.62, 17.51], [0.93, 1.5, 18.23], [0.94, 4.16, 18.59], [-8.31, 5.76, 19.51], [-8.28, 8.31, 19.73], [0.93, 2.34, 20.38], [-2.77, 4.71, 7.24], [-0.93, 0.96, 7.72], [-0.93, 3.28, 8.1], [-2.78, 1.69, 8.9], [-2.77, 3.92, 9.32], [2.77, 5.17, 10.01], [-0.93, 2.71, 10.56], [-2.77, 1.48, 11.2], [-2.77, 4.1, 11.6], [-0.92, 0.84, 12.43], [-0.92, 3.48, 12.81], [-2.77, 2.25, 13.46], [-2.77, 4.7, 14.06], [-0.92, 1.03, 14.71], [-0.92, 3.31, 15.08], [-2.77, 1.66, 15.91], [-2.77, 3.94, 16.3], [2.78, 5.18, 16.98], [-0.92, 2.72, 17.52], [-2.77, 1.48, 18.17], [-2.79, 4.11, 18.6], [-0.9, 0.84, 19.48], [-0.9, 3.45, 19.78], [-2.74, 2.25, 20.32], [-7.84, 6.63, 31.16], [-10.28, 4.6, 31.03], [-4.78, 6.02, 30.48], [-7.21, 4.01, 30.3], [-5.56, 8.28, 28.4], [-8.0, 6.27, 28.18], [-0.67, 0.33, 27.58], [-4.95, 5.68, 27.37], [-7.02, 5.04, 25.39], [-5.83, 7.88, 25.1], [-9.51, 6.82, 24.9], [2.71, 4.8, 24.19], [-4.51, 7.01, 22.29], [-6.51, 4.77, 21.92], [-10.15, 4.77, 21.73], [-8.29, 7.34, 22.28], [-2.29, 4.17, 31.16], [-4.73, 2.14, 31.03], [0.77, 3.56, 30.48], [-1.66, 1.56, 30.3], [-0.01, 5.83, 28.4], [-2.45, 3.82, 28.18], [-6.22, 2.79, 27.58], [0.6, 3.23, 27.37], [-1.47, 2.53, 25.54], [-0.14, 5.47, 25.42], [-3.85, 4.57, 24.64], [-2.71, 7.43, 24.48], [1.26, 4.76, 21.54], [-1.07, 2.62, 22.6], [-1.01, 6.54, 22.24], [-3.19, 4.63, 21.43]], "relaxed_positions_A": [[-10.17, 4.71, 7.24], [-4.62, 5.88, 7.72], [-4.62, 8.19, 8.1], [-6.47, 6.6, 8.9], [-6.47, 8.83, 9.32], [-4.63, 5.17, 10.01], [-4.62, 7.62, 10.56], [-6.47, 6.39, 11.2], [-6.47, 9.02, 11.6], [-4.62, 5.75, 12.43], [-4.62, 8.4, 12.81], [-6.47, 7.16, 13.46], [-10.17, 4.7, 14.06], [-4.62, 5.94, 14.71], [-4.62, 8.22, 15.09], [-6.47, 6.53, 15.93], [-6.47, 8.8, 16.32], [-4.62, 5.13, 16.94], [-4.62, 7.58, 17.56], [-6.48, 6.33, 18.21], [-6.47, 9.02, 18.6], [-4.65, 5.67, 19.43], [-4.63, 8.34, 19.8], [-6.44, 7.13, 20.37], [-6.47, 4.71, 7.24], [-0.93, 5.88, 7.72], [-4.62, 3.28, 8.1], [-2.78, 6.6, 8.9], [-6.47, 3.92, 9.32], [-0.93, 5.17, 10.01], [-4.62, 2.71, 10.56], [-2.77, 6.39, 11.2], [-6.47, 4.1, 11.6], [-0.92, 5.75, 12.43], [-4.62, 3.48, 12.81], [-2.77, 7.16, 13.46], [-6.47, 4.7, 14.06], [-0.92, 5.94, 14.71], [-4.62, 3.3, 15.08], [-2.77, 6.54, 15.91], [-6.48, 3.89, 16.32], [-0.92, 5.13, 16.93], [-4.63, 2.67, 17.53], [-2.78, 6.28, 18.16], [-6.49, 4.09, 18.61], [-0.92, 5.71, 19.43], [-4.67, 3.33, 19.78], [-2.84, 7.08, 20.28], [0.92, 4.71, 7.24], [-8.32, 5.88, 7.72], [-8.32, 8.19, 8.1], [0.92, 1.69, 8.9], [0.92, 3.92, 9.32], [-8.32, 5.17, 10.01], [-8.32, 7.62, 10.56], [0.92, 1.48, 11.2], [0.92, 4.1, 11.6], [-8.32, 5.75, 12.43], [-8.32, 8.4, 12.81], [0.92, 2.25, 13.46], [0.92, 4.7, 14.06], [-8.32, 5.94, 14.71], [-8.32, 8.21, 15.08], [0.92, 1.62, 15.94], [0.93, 3.88, 16.32], [-8.33, 5.14, 16.97], [-8.32, 7.59, 17.53], [0.93, 1.43, 18.23], [0.94, 4.11, 18.6], [-8.32, 5.72, 19.5], [-8.29, 8.28, 19.75], [0.91, 2.29, 20.37], [-2.77, 4.71, 7.24], [-0.93, 0.96, 7.72], [-0.93, 3.28, 8.1], [-2.78, 1.69, 8.9], [-2.77, 3.92, 9.32], [2.77, 5.17, 10.01], [-0.93, 2.71, 10.56], [-2.77, 1.48, 11.2], [-2.77, 4.1, 11.6], [-0.92, 0.84, 12.43], [-0.92, 3.48, 12.81], [-2.77, 2.25, 13.46], [-2.77, 4.7, 14.06], [-0.92, 1.03, 14.71], [-0.92, 3.3, 15.08], [-2.77, 1.63, 15.92], [-2.77, 3.89, 16.32], [2.77, 5.14, 16.96], [-0.92, 2.68, 17.55], [-2.77, 1.42, 18.18], [-2.79, 4.07, 18.61], [-0.91, 0.8, 19.48], [-0.91, 3.45, 19.81], [-2.73, 2.22, 20.32], [-7.82, 6.6, 31.22], [-10.26, 4.57, 31.09], [-4.76, 5.99, 30.54], [-7.19, 3.98, 30.37], [-5.54, 8.26, 28.46], [-7.98, 6.25, 28.24], [-0.65, 0.31, 27.65], [-4.93, 5.66, 27.44], [-6.98, 4.99, 25.46], [-5.82, 7.85, 25.15], [-9.47, 6.77, 24.95], [2.66, 4.77, 24.23], [-4.51, 7.0, 22.31], [-6.52, 4.75, 21.96], [-10.18, 4.71, 21.78], [-8.35, 7.26, 22.27], [-2.27, 4.14, 31.22], [-4.71, 2.11, 31.09], [0.79, 3.53, 30.54], [-1.64, 1.53, 30.37], [0.01, 5.8, 28.46], [-2.43, 3.79, 28.24], [-6.2, 2.76, 27.65], [0.62, 3.2, 27.44], [-1.43, 2.46, 25.58], [-0.14, 5.44, 25.47], [-3.83, 4.53, 24.67], [-2.72, 7.4, 24.52], [1.28, 4.75, 21.53], [-1.05, 2.6, 22.62], [-1.0, 6.51, 22.27], [-3.18, 4.62, 21.46]], "largest_force_eV_per_A": 0.02}, "notes_on_the_results": {"warnings": ["The joined cell has rearranged, moving an atom of Ag in CaAg by 1.8 Å, and another search could end elsewhere."]}, "run_times": ["structure search with the learned potential PET-MAD and D3 (128 atoms): 258 s on 16 vCPUs (Intel Xeon).", "r²SCAN+rVV10 relaxation of a slab in our DFT code, 7 runs (32 to 128 atoms): 49 to 499 s each on 16 vCPUs (AMD EPYC, Intel Xeon).", "r²SCAN+rVV10 single point of a slab in our DFT code, 7 runs (32 to 128 atoms): 67 to 508 s each on 16 vCPUs (AMD EPYC, Intel Xeon)."]}